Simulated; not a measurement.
{"formula": "ZnCr2O4", "space_group": "Fd-3m", "property": "the band gap as a Kohn–Sham gap plus an explicit derivative discontinuity", "method": {"name": "the GLLB-SC potential, starting from the crystal as relaxed in r²SCAN+U (U = 1 eV on Cr)", "program": "GPAW 26.7.0", "run_in": "GLLB-SC", "in_general": "Kuisma and colleagues' potential (2010) models exact exchange, and jumps when an electron is added. It runs self-consistently on the ground state's structure, in any antiferromagnetic order, without spin–orbit coupling. Against measured gaps (Tran and Blaha's list, 2017), at measured cells, ours err by 0.35 eV without bias for 29 common s–p semiconductors. They average 0.8 eV too high for 19 wide-gap insulators, and 0.9 too low for four copper(I) compounds. GPAW gives the levels and the discontinuity, and our own scripts find the band edges. Any check in JDFTx uses pseudopotentials from an atomic solver of our own, since it can't read GPAW's files.", "caveats": ["GLLB-SC is erratic for antiferromagnets. In our tests Fe₂O₃'s gap lay 2.8 eV over the measured one, and those of MnO, Cr₂O₃, CoO and NiO 0.3 to 1.3 under."]}, "notes": ["GLLB-SC is erratic for antiferromagnets. In our tests Fe₂O₃'s gap lay 2.8 eV over the measured one, and those of MnO, Cr₂O₃, CoO and NiO 0.3 to 1.3 under. Where a second program found a gap too, that differed from GPAW's by up to 0.9 eV."], "structure": {"origin_choice": 2, "cell": {"a": 8.33}, "sites": [["Zn", "8a", 0.125, 0.125, 0.125], ["Cr", "16d", 0.5, 0.5, 0.5], ["O", "32e", 0.2611, 0.2611, 0.2611]], "relaxed_in": "r²SCAN+U (U = 1 eV on Cr)", "starting_structure": "a measured one from the Crystallography Open Database"}, "values": {"band_gap_in_GLLB-SC_in_eV": 3.22, "excess_of_the_least_direct_gap_over_the_band_gap_in_GLLB-SC_in_eV": 0}, "notes_on_the_results": {"notes": ["Band gap in GLLB-SC, by GPAW, on the structure and in the magnetic order that r²SCAN+U gave: 3.22 eV, direct. That is in the zone of the magnetic cell, which is twice as large as the crystal's primitive cell and folds its bands.", "The Kohn–Sham levels lie 2.46 eV apart, and the derivative discontinuity raises the empty ones by 0.76 eV.", "Band gap in r²SCAN+U itself, by our DFT code in the ground state: 3.09 eV, direct.", "Moments within atomic spheres in GLLB-SC: Cr 3.24 μB (r²SCAN+U has 2.43)."]}, "run_times": {"this_calculation": ["GPAW, GLLB-SC ground state and band-edge search (28 atoms, 36 k-points, spin-polarised): 20 min on 16 vCPUs (AMD EPYC)."]}}